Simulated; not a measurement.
{"formula": "AcBi3S6", "space_group": "P2_1/m", "property": "point defect", "of": {"defect": "F on S's site", "site": ["S", "2e", 0.5745, 0.25, 0.8969]}, "method": {"name": "HSE06 supercell at one k-point, with the atoms held where r²SCAN+rVV10 left them after a search in PBEsol, and corrected for its size", "program": "VASP 6.6.1, with our DFT code for the band gap and the permittivities, and pydefect 0.10.1 for the correction", "known_error": "Twenty donors' levels were 0.13 eV from measured ones on average, but the eight deeper than 0.1 eV were 0.3 off and the worst 1.2."}, "notes": ["Only the nearest neighbours are listed, so longer bonds may be left out.", "The remaining notes are on the crystal's structure and ground state.", "Without spin–orbit coupling, the gap in r²SCAN+rVV10 of a compound of Pb, Bi or Po can be far wider than the real one, as it is in PbTe and Bi₂Te₃.", "With spin–orbit coupling a gap in r²SCAN+rVV10 is usually too narrow, so it needn't be nearer the real one than the gap without."], "caution": "Some of these results are doubtful; see the notes after them.", "values": {"host_band_gap_eV": 2.04, "stable_charges": null, "transition_levels": [{"charges": "+1/-1", "above_valence_band_eV": null, "below_conduction_band_eV": null}]}, "structure": {"cell": {"a": 11.604, "b": 4.088, "c": 11.766, "beta": 107.63}, "sites": [["Bi", "2e", 0.0551, 0.25, 0.1645], ["Bi", "2e", 0.3445, 0.25, 0.9042], ["Bi", "2e", 0.814, 0.25, 0.5206], ["Ac", "2e", 0.4545, 0.25, 0.3059], ["S", "2e", 0.0256, 0.25, 0.3835], ["S", "2e", 0.0996, 0.25, 0.9259], ["S", "2e", 0.3816, 0.25, 0.5353], ["S", "2e", 0.5745, 0.25, 0.8969], ["S", "2e", 0.6994, 0.25, 0.2486], ["S", "2e", 0.7572, 0.25, 0.7247]], "relaxed_in": "r²SCAN+rVV10", "starting_structure": "a calculated one from the Open Quantum Materials Database"}, "ground_state": {"method": "r²SCAN+rVV10", "program": "our DFT code", "energy_above_hull_meV_per_atom": 0, "magnetic_order": "none"}, "notes_on_the_results": {"notes": ["Charges from +1 to −1 were calculated, in a supercell of 60 atoms whose images lie 11.6 Å apart. There, at one mean-value k-point, away from Γ, VASP relaxed 13 defect structures with PBEsol, and then, with r²SCAN+rVV10, the best at each charge that the defect held. A relaxation stops, often at its first step in the second functional, once it is predicted to gain under 4 meV more in the first or 8 meV in the second, and that gain is counted. One that runs out of steps may have up to 50 meV left. The size correction (after Kumagai and Oba) uses a static permittivity of 22 to 51 by axis. Of three sites it is on the one that is lowest at a charge of +1, by 0.13 and 0.36 eV in PBEsol. Its other charges were started only there, and on another site its levels may differ. Of the six sites that S has, only three were calculated.", "VASP then ran HSE06 on two of the defect's structures and on the perfect cell, with the atoms held. Those are the states that were stable in r²SCAN or might become so, and the hybrid hasn't tested any other charge. The valence-band top is the perfect cell's highest level, moved by r²SCAN's step from its k-point to the true top, and the gap of 2.0 eV is HSE06's by our DFT code. These values leave out spin–orbit coupling, which narrows the ground state's gap by 0.62 eV.", "As the Fermi level rises through the gap, the defect's charge seems to go from +1 to −1. (+1/−1) isn't settled: at a charge of 0, the search for a trapped electron found only one that has at most a quarter of its orbital on any one atom, and whose depth this method can't give. Whatever that state's energy, the charges +1 and −1 cross 1.74 eV above the valence-band top and 0.30 eV below the conduction-band bottom, so the donor level is at least that deep. The charge of −1 may not be stable at all, since the state at a charge of 0 may lie lower.", "Counting from the valence-band top, the study from r²SCAN+rVV10's energies, in the same gap, has (+1/−1) unsettled at 1.73 eV.", "At a charge of +1, it has 2 Ac at 2.51 Å and 1 Bi at 2.81 Å, where S had 3 Bi at 2.70 to 3.03 Å and 2 Ac at 3.08 Å (of which 2 Bi are now 3.68 Å away), and lies 0.8 Å off the site. At a charge of −1, it has 2 Ac at 2.42 Å, 1 Bi at 2.83 Å and 1 S at 2.93 Å, where S had 3 Bi at 2.70 to 3.03 Å and 2 Ac at 3.08 Å (of which 2 Bi are now 3.63 to 3.67 Å away), and lies 1.1 Å off the site."]}, "run_times": {"this_property": ["Our DFT code, r²SCAN single point, 2 runs (20 atoms): 63 s (18 k-points) and 72 s (84 k-points) on 4 vCPUs (Intel Xeon).", "Our DFT code, r²SCAN single point with band energies, 3 runs (20 atoms, 18 k-points): from 47 s (bands at 35 k-points) to 75 s (bands at 67 k-points) on 4 vCPUs (Intel Xeon), summing to 3.2 min.", "Our DFT code, r²SCAN single point with band energies (20 atoms, 48 k-points, bands at 4 k-points): 26 s on 16 vCPUs (Intel Xeon).", "Our DFT code, HSE06 single point with band energies (20 atoms, 15 k-points, bands at 3 k-points): 1.9 min on 32 vCPUs (Intel Xeon).", "Our DFT code, r²SCAN DFPT Γ-point phonons, permittivity and Born charges with their ground state (20 atoms, 36 k-points, 144-point k-mesh for the field's response in a reduced basis): 36 min on 16 vCPUs (Intel Xeon).", "Our DFT code, r²SCAN DFPT permittivity and Born charges with their ground state (20 atoms, 120 k-points, 384-point k-mesh for the field's response in a reduced basis): 20 min on 16 vCPUs (Intel Xeon).", "pydefect, finite-size charge corrections, 20 runs: 2 to 3 s each on 4 vCPUs (AMD EPYC), summing to 48 s.", "Its runs, timed or not, include those on the perfect crystal, and the semilocal search for the defect's structures."]}}